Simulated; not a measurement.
{"formula": "SmCd", "space_group": "Pm-3m", "property": "plasma frequency and Fermi velocity", "method": {"name": "r²SCAN", "program": "Our DFT code and BoltzTraP2 26.3.1", "known_error": "In our tests on 28 metals, its plasma frequencies missed the measured ones by 13% in the median and were mostly too high, most of all in the magnets Fe and FeSn, at 1.7 and 2.6 times the measured."}, "notes": ["BoltzTraP2 interpolated the bands from 140 irreducible k-points. The sums over the Fermi surface are at 300 K, without spin–orbit coupling. The plasma frequency is Drude's, unscreened. All electrons are taken to have one mean free path λ, which isn't calculated. Correlations that make electrons heavier are left out.", "These are the figures of the magnetic order that is given, and can change much with that order.", "The remaining notes are on the crystal's structure and ground state.", "Sm is calculated as trivalent, with its 4f electrons held in the core, so their moment and levels are left out. Its PAW file is pslibrary's, regenerated with an added f projector that was set by agreement with VASP."], "caution": "The crystal's structure or ground state is in some doubt; see the notes after the results.", "structure": {"cell": {"a": 3.792}, "sites": [["Sm", "1a", 0, 0, 0], ["Cd", "1b", 0.5, 0.5, 0.5]], "relaxed_in": "r²SCAN", "starting_structure": "a measured one from the Crystallography Open Database"}, "values": {"plasma_frequency_eV": 3.94, "rms_fermi_velocity_1e5_m_per_s": 4.16, "resistivity_times_mean_free_path_1e-16_ohm_m2": 14.6, "spin_polarisation_of_current_percent": -24}, "ground_state": {"method": "r²SCAN", "program": "our DFT code", "energy_above_hull_meV_per_atom": 0, "magnetic_order_without_4f_moments": "ferromagnetic"}, "notes_on_the_results": {"notes": ["The mean plasma frequency is 2.43 eV for the majority spin and 3.11 eV for the minority spin, which add in squares. In these sums the two spins have 0.62 and 0.31 states per eV and atom, with root-mean-square velocities of 3.14 and 5.67 × 10⁵ m/s. With one relaxation time, the current's spin polarisation is 24%, in favour of the minority spin.", "The remaining notes are on the crystal's structure and ground state.", "An estimate puts this formula's other structure higher. It rests on a stored DFT result in VASP's r²SCAN, shifted by a fit to the scale of our DFT code's r²SCAN. Only the shift depends on a structure that a learned potential relaxed.", "DFT often gives a metal weak moments, outside its 4f shells, that the real one lacks, so this one's may not be real."]}, "run_times": {"this_property": ["Our DFT code, r²SCAN single point with band energies, 3 runs (2 atoms, 4,000 k-points, spin-polarised): from 15 s (bands at 320 k-points) to 17 s (bands at 140 k-points) on 4 vCPUs, summing to 48 s.", "BoltzTraP2, band interpolation and Boltzmann transport, 2 runs (2 atoms, 6 bands): 8 s (60 irreducible k-points) and 9 s (140 irreducible k-points) on 4 vCPUs (AMD EPYC).", "Together these used 4.3 vCPU-minutes."]}}